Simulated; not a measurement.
{"formula": "Pb2MnO4", "space_group": "P-42_1c", "property": "relaxed structure and ground state", "method": {"name": "PBE+D3", "program": "dft", "in_general": "The crystal is relaxed with density functional theory in a plane-wave PAW code, using PBE+D3, with spin. That is PBE, a GGA functional, with the D3(BJ) correction for dispersion forces. DFT starts from a learned potential's guess (PET-MAD or PET-OMat) where that lies near the starting structure, and from the starting structure too where the guess goes far. A few collinear magnetic orders are tried wherever a moment survives, and the relaxation keeps the starting symmetry unless such an order lowers it. All this is at 0 K, for perfectly ordered crystals, without zero-point energy, spin–orbit coupling or a Hubbard U.", "caveats": ["Spin–orbit coupling, which is left out, may narrow this gap. In our tests on 186 insulators with lead, pooled over methods from PBE and r²SCAN to hybrids and G₀W₀, it took 0.3 eV off the gap in the median, and up to 1.4."]}, "structure": {"cell": {"a": 12.845, "c": 5.161}, "sites": [["Pb", "8e", 0.0088, 0.3308, 0.2074], ["Pb", "8e", 0.0799, 0.1216, 0.7584], ["Mn", "8e", 0.1928, 0.7702, 0.7599], ["O", "8e", 0.0575, 0.771, 0.8967], ["O", "8e", 0.0876, 0.1834, 0.3415], ["O", "8e", 0.1411, 0.7199, 0.4342], ["O", "8e", 0.1768, 0.2573, 0.9285]], "relaxed_in": "PBE+D3", "starting_structure": "a measured one from the Crystallography Open Database", "before_relaxation": {"space_group": "P-42_1c", "cell": {"a": 12.773, "c": 5.142}, "sites": [["Pb", "8e", 0.007, 0.3308, 0.2039], ["Pb", "8e", 0.0776, 0.1221, 0.7563], ["Mn", "8e", 0.1959, 0.7719, 0.7633], ["O", "8e", 0.055, 0.772, 0.928], ["O", "8e", 0.082, 0.186, 0.38], ["O", "8e", 0.138, 0.713, 0.445], ["O", "8e", 0.165, 0.251, 0.945]]}}, "values": {"volume_Å3_per_atom": 15.21, "density_g_per_cm3": 8.32, "formation_energy_eV_per_atom": -1.425, "band_gap_eV": 1.41, "least_direct_gap_eV": 1.44, "magnetic_order": "antiferromagnetic", "net_spin_moment_μB_per_formula_unit": 0.0, "largest_atomic_spin_moment_μB": 2.33}, "measured": ["Measured at an unlisted temperature: a = 12.773 Å and c = 5.142 Å (Teichert and Müller-Buschbaum, Zeitschrift für anorganische und allgemeine Chemie, 1991; COD 2002499). The relaxed volume is 1.5% larger. In the measured cell, the relaxed fractional coordinates put every atom within 0.22 Å of its measured place. One Pb atom's 3 nearest O in the measured crystal lie at a mean of 2.22 Å, and in the relaxed one the same atoms lie at a mean of 2.32 Å. One Mn atom's 6 nearest O in the measured crystal lie at a mean of 1.97 Å, and in the relaxed one the same atoms lie at a mean of 1.92 Å. Either the calculation or the measurement may be at fault, since published coordinates are often much less sure than the cell."], "notes_on_the_results": {"notes": ["Relaxed Pb₂MnO₄: space group P-42_1c, 56 atoms in the primitive cell, 15.21 Å³ per atom, 8.32 g/cm³", "Neighbours: Pb1 has 4 O (3 at 2.24 to 2.35 and 1 at 2.76 Å) [PbO₄, all to one side, with angles of 61 to 144°; 2 more O at 3.22 to 3.28 Å]. Pb2 has 5 O (3 at 2.30 to 2.35 and 2 at 2.74 to 2.77 Å) [2 more O at 3.04 to 3.11 Å]. Mn has 6 O at 1.88 to 1.94 Å [MnO₆ octahedron, angles 80 to 100°]. O1 has 1 Mn at 1.88 Å and 3 Pb (1 at 2.24, 1 at 2.35 and 1 at 2.74 Å). O2 has 1 Mn at 1.90 Å and 2 Pb at 2.26 and 2.30 Å. O3 and O4 have 2 Mn at 1.92 to 1.94 Å (99 to 100° apart) and 2 Pb (1 at 2.31 to 2.35 and 1 at 2.76 to 2.77 Å). The shortest Mn–Mn distance is 2.94 Å, Pb–Mn 3.27 Å and Pb–Pb 3.63 Å.", "DFT ends in this structure both from the starting structure and from a learned potential's guess.", "Formation energy: −1.425 eV per atom, from fcc Pb (space group Fm-3m), antiferromagnetic γ-Mn (space group I4/mmm, not its usual form) and O₂ molecules.", "Magnetism: antiferromagnetic, with no net moment. Spins are opposed in all of the Mn–Mn pairs at 2.94 Å. The spins form alternating (001) layers, 2.6 Å apart. The moments within atomic spheres, whose radii are about 0.4 of each atom's shortest bond and so grow with it, are Mn ±2.33, O1 ±0.03 μB.", "This is the lowest state found from 29 collinear starts. On the structure relaxed from parallel spins, rougher runs with fewer k-points give the states these energies in meV per Mn, by the share of Mn–Mn pairs that are opposed: this order (all at 2.94 Å, all at 5.98 Å and none at 6.45 Å), −12.8; all at 2.94 Å, half at 5.98 Å and half at 6.45 Å, −12.6; 3/4 at 2.94 Å, half at 5.98 Å and 3/4 at 6.45 Å, −10.7; 3/4 at 2.94 Å, 3/4 at 5.98 Å and 1/4 at 6.45 Å, −10.5; parallel, 0. With each relaxed and with the full k-points, this state lies 14.7 meV per Mn below parallel spins. The list leaves out further states, from −10.2 up.", "Band gap (PBE+D3): 1.41 eV, indirect, from Γ to a point near k = (0, 0, 0.37). The least direct gap is 1.44 eV, at a point near k = (0, 0, 0.37). Spin–orbit coupling, which is left out, may narrow this gap. In our tests on 186 insulators with lead, pooled over methods from PBE and r²SCAN to hybrids and G₀W₀, it took 0.3 eV off the gap in the median, and up to 1.4. Here k is in the reciprocal axes of the conventional cell."]}, "run_times": {"this_calculation": ["The learned potential PET-OMat, first guess at the structure, which DFT may not use (56 atoms): 12 s on 4 vCPUs (AMD EPYC).", "PBE+D3 single point, 7 runs (56 atoms): from 34 s (8 k-points, light settings) to 6.0 min (12 k-points, spin-polarised) on 4 vCPUs (Intel Xeon), summing to 19 min.", "PBE+D3 single point, 26 runs (spin-polarised): from 15 s (56 atoms, 8 k-points, light settings) to 62 s (56 atoms, 63 k-points) on 16 vCPUs, summing to 11 min.", "PBE+D3 relaxation, 4 runs (56 atoms, spin-polarised): from 48 s (12 k-points, 5 steps) to 1.8 min (24 k-points, 6 steps) on 16 vCPUs, summing to 4.8 min.", "PBE+D3 single point with band energies, 3 runs (56 atoms, 63 k-points, spin-polarised): from 2.2 min (bands at 12 k-points) to 3.4 min (bands at 51 k-points) on 16 vCPUs (Intel Xeon), summing to 8.2 min.", "s-dftd3, D3 dispersion energies at several volumes (56 atoms): 1 s on 4 vCPUs (Intel Xeon).", "Together these used 7.7 vCPU-hours."]}}